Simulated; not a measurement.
{"formula": "La3Ga5SiO14", "space_group": "P3", "property": "Seebeck coefficient against doping and temperature", "of": {"carriers": "holes"}, "method": {"name": "Boltzmann equation at a constant relaxation time, on r²SCAN's bands with spin–orbit coupling", "program": "The DFT code and BoltzTraP2 26.3.1", "known_error": "In our only tests with gaps over 1 eV in r²SCAN, on three oxides and TiCoSb, whose gaps reach 2.2 eV, it fell short of all 14 measured coefficients, typically by a third."}, "notes": ["BoltzTraP2 interpolated the bands from 96 k-points that symmetry leaves distinct, and misses further points near the edges by about 1 meV.", "Each mass is that of one parabolic band with as many holes and the same conductivity or Seebeck coefficient.", "The values without an axis are for grains of all orientations side by side.", "While one sign of carrier conducts, the coefficient depends on how the relaxation time changes with energy, and not on its length. The second set of values has scattering in proportion to the density of states, which in doped crystals missed measurements by more, nearly always falling short, and sometimes had the wrong sign.", "Doping only moves the Fermi level in the static crystal's bands, which is crude at 10²¹ per cm³. Phonon drag and polarons are left out, and whether the crystal can be so doped or so heated isn't calculated.", "The remaining notes are on the crystal's structure and ground state.", "The gap in r²SCAN is typically 20 to 30% too narrow, by our tests."], "caution": "Some of these results are doubtful; see the notes after them.", "structure": {"cell": {"a": 8.182, "c": 5.086}, "sites": [["La", "3d", 0.329, 0.0819, 0], ["Ga", "1a", 0, 0, 0.4862], ["Ga", "1b", "1/3", "2/3", 1.0194], ["Ga", "3d", 0.098, 0.6648, 0.5038], ["Si", "1c", "2/3", "1/3", 0.5542], ["O", "1a", 0, 0, 0.8424], ["O", "1c", "2/3", "1/3", 0.2372], ["O", "3d", -0.0067, 0.7928, 0.3346], ["O", "3d", 0.121, 0.5078, 0.2707], ["O", "3d", 0.2122, 0.4378, 0.7992], ["O", "3d", 0.5137, 0.3811, 0.6917]], "relaxed_in": "r²SCAN", "starting_structure": "a calculated one from the Materials Project"}, "values": {"net_doping_per_cm3": [1e+18, 1e+19, 1e+20, 1e+21], "seebeck_coefficient_microvolt_per_K": {"300 K": [763, 564, 366, 166], "600 K": [817, 618, 420, 221], "900 K": [852, 654, 455, 257]}, "seebeck_coefficient_with_scattering_by_density_of_states_microvolt_per_K": {"300 K": [740, 542, 343, 141], "600 K": [798, 600, 401, 203], "900 K": [840, 641, 443, 245]}, "seebeck_coefficient_by_axis_microvolt_per_K": {"a": {"300 K": [812, 613, 415, 215], "600 K": [846, 648, 449, 249], "900 K": [866, 668, 469, 269]}, "c": {"300 K": [748, 549, 350, 147], "600 K": [802, 604, 405, 207], "900 K": [844, 646, 447, 250]}}, "conductivity_over_relaxation_time_1e18_per_ohm_m_s": {"300 K": [0.0042, 0.042, 0.42, 3.8], "600 K": [0.0025, 0.025, 0.25, 2.3], "900 K": [0.0018, 0.018, 0.17, 1.6]}, "conductivity_over_relaxation_time_by_axis_1e18_per_ohm_m_s": {"a": {"300 K": [0.0015, 0.015, 0.15, 1.5], "600 K": [0.0012, 0.012, 0.12, 1.2], "900 K": [0.00096, 0.0096, 0.095, 0.92]}, "c": {"300 K": [0.0096, 0.096, 0.95, 8.3], "600 K": [0.0051, 0.051, 0.5, 4.5], "900 K": [0.0033, 0.033, 0.33, 3.1]}}, "fermi_level_below_the_valence_band_top_eV": {"300 K": [-0.18, -0.12, -0.06, 0.0], "600 K": [-0.41, -0.3, -0.18, -0.05], "900 K": [-0.66, -0.48, -0.3, -0.12]}, "conductivity_mass_in_electron_masses": {"300 K": [6.7, 6.7, 6.8, 7.4], "600 K": [11, 11, 11, 12], "900 K": [16, 16, 16, 17]}, "seebeck_mass_in_electron_masses": {"300 K": [8.0, 8.0, 7.9, 7.1], "600 K": [6.1, 6.1, 6.1, 5.8], "900 K": [5.4, 5.4, 5.3, 5.2]}, "highest_power_factor_over_relaxation_time_1e10_W_per_m_K2_s": {"300 K": 11, "600 K": 11, "900 K": 11}, "doping_at_that_power_factor_per_cm3": {"300 K": 8e+20, "600 K": 1e+21, "900 K": 1e+21}, "seebeck_coefficient_at_that_power_factor_microvolt_per_K": {"300 K": 189, "600 K": 221, "900 K": 257}, "gap_of_these_bands_eV": 4.48}, "ground_state": {"method": "r²SCAN", "program": "dft", "energy_above_hull_meV_per_atom": 1, "magnetic_order": "none"}, "notes_on_the_results": {"notes": ["The holes are so heavy that they may hop rather than move in bands, which the calculation assumes.", "The bands have a gap of 4.48 eV, against a gap of 4.48 eV without spin–orbit coupling. r²SCAN puts empty f bands too low and filled ones too high, so these results would be unreliable if the narrow f bands of La lay near a band edge, which this calculation doesn't tell.", "Within 0.3 eV of their top, the valence bands have maxima at Γ (one valley), at A (one valley, 0.01 eV lower), at A (one valley, 0.03 eV lower), at a point near k = (0, 0, 0.15) (2 valleys, in one spin–orbit branch, 0.17 eV lower) and further off at other points. Here k is in the reciprocal axes of the conventional cell. Valleys with a barrier of under 15 meV between them count as one. Where the coupling parts the spins, a valley that is named for a point may lie beside it.", "The highest power factor is sought among the dopings of 10¹⁷ to 10²¹ per cm³ that give the coefficient the carriers' own sign, and leave the Fermi level within 0.5 eV of the gap. At 600 and 900 K it is still rising at one of those limits."]}, "run_times": {"this_property": ["r²SCAN+SOC single point with band energies, 3 runs (23 atoms, 36 k-points): from 40 s (bands at 15 k-points) to 1.9 min (bands at 75 k-points) on 16 vCPUs (Intel Xeon), summing to 3.4 min.", "BoltzTraP2, band interpolation and Boltzmann transport (23 atoms, 52 bands, 96 irreducible k-points): 12 s on 4 vCPUs (Intel Xeon).", "BoltzTraP2, band interpolation and search for valleys (23 atoms, 52 bands, 96 irreducible k-points): 3 s on 4 vCPUs (Intel Xeon).", "Together these used 56 vCPU-minutes."]}}